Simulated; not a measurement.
{"formula": "Cr2GaC", "space_group": "P6_3/mmc", "property": "relaxed structure and ground state", "method": {"name": "r²SCAN", "program": "VASP 6.6.1", "in_general": "The crystal is relaxed with density functional theory in VASP, a plane-wave PAW code, using r²SCAN, a meta-GGA functional, with spin. DFT starts from a learned potential's guess (PET-MAD or PET-OMat) where that lies near the starting structure, and from the starting structure too where the guess goes far. A few collinear magnetic orders are tried wherever a moment survives, and the relaxation keeps the starting symmetry unless such an order lowers it. All this is at 0 K, for perfectly ordered crystals, without zero-point energy, spin–orbit coupling, a Hubbard U or long-range dispersion forces. VASP gives the energies, forces and stresses, and our own optimiser moves the atoms and the cell, with the stress corrected for the finite cutoff.", "caveats": ["In our tests r²SCAN made most magnetic metals' net moments too large, a few by over half. A weak moment can be several times too large, and even a large one may not be real.", "r²SCAN puts the magnetic metals Cr, Fe and Co too low in energy beside many of their compounds, so one that has been made can seem unstable, most of all where that element is among its competing phases. In our tests, the formation energies of CoSb, Co₂P, Zr₂Co, HfCo₂, FeGe, FeSi and Cr₃Si lay about 0.1 to 0.2 eV per atom above measured ones, but those of Pt's alloys with Cr or Fe (CrPt₃, FePt, FePt₃ and Fe₃Pt) lay about as far below."]}, "notes": ["r²SCAN puts the magnetic metals Cr, Fe and Co too low in energy beside many of their compounds, so one that has been made can seem unstable, most of all where that element is among its competing phases. In our tests, the formation energies of CoSb, Co₂P, Zr₂Co, HfCo₂, FeGe, FeSi and Cr₃Si lay about 0.1 to 0.2 eV per atom above measured ones, but those of Pt's alloys with Cr or Fe (CrPt₃, FePt, FePt₃ and Fe₃Pt) lay about as far below.", "In our tests r²SCAN made most magnetic metals' net moments too large, a few by over half. A weak moment can be several times too large, and even a large one may not be real."], "structure": {"cell": {"a": 2.963, "c": 12.475}, "sites": [["Cr", "4f", "1/3", "2/3", 0.5836], ["Ga", "2c", "1/3", "2/3", 0.25], ["C", "2a", 0, 0, 0]], "relaxed_in": "r²SCAN", "starting_structure": "a calculated one from the Materials Project", "before_relaxation": {"space_group": "P6_3/mmc", "cell": {"a": 2.843, "c": 12.421}, "sites": [["Cr", "4f", "1/3", "2/3", 0.5855], ["Ga", "2c", "1/3", "2/3", 0.25], ["C", "2a", 0, 0, 0]]}}, "values": {"volume_Å3_per_atom": 11.86, "density_g_per_cm3": 6.5, "formation_energy_eV_per_atom": -0.105, "cohesive_energy_eV_per_atom": 4.45, "band_gap_eV": 0.0, "magnetic_order": "antiferromagnetic", "net_spin_moment_μB_per_formula_unit": 0.0, "largest_atomic_spin_moment_μB": 1.85}, "notes_on_the_results": {"notes": ["Relaxed Cr₂GaC: space group P6_3/mmc, 8 atoms in the primitive cell, 11.86 Å³ per atom, 6.50 g/cm³", "Neighbours: Cr has 3 C at 2.00 Å, 3 Ga at 2.69 Å and 9 Cr (3 at 2.70 and 6 at 2.96 Å). Ga has 6 Cr at 2.69 Å and 6 Ga at 2.96 Å [anticuboctahedron]. C has 6 Cr at 2.00 Å [CCr₆ octahedron, angles 85 to 95°].", "Formation energy: −0.105 eV per atom, from antiferromagnetic bcc Cr (space group Im-3m), α-Ga (space group Cmce) and graphite (space group P6_3/mmc).", "Magnetism: antiferromagnetic, with no net moment. Spins are opposed in all of the Cr–Cr pairs at 2.70 Å and in none at 2.96 Å. The spins form (001) layers 2.1 to 4.2 Å apart, two up and two down. The moments within atomic spheres, whose radii are about 0.4 of each atom's shortest bond and so grow with it, are Cr ±1.85, Ga ±0.09 μB.", "This is the lowest state found from 15 collinear starts. On the structure relaxed from parallel spins, rougher runs with fewer k-points give the states these energies in meV per Cr, by the share of Cr–Cr pairs that are opposed: this order (all at 2.64 Å and none at 4.16 Å), −95; 2/3 at 2.64 Å and none at 4.16 Å (1.3 μB on Cr), −48; half at 2.64 Å and half at 4.16 Å, −2.5; parallel (1.3 μB on Cr), 0. With each relaxed and with the full k-points, this state lies 103 meV per Cr below parallel spins. The list leaves out further states, from +1.5 up.", "Band gap (r²SCAN): none, so it is a metal. The density of states at the Fermi level, averaged over about 0.1 eV, is 0.39 per eV per atom."]}, "run_times": {"this_calculation": ["VASP, r²SCAN single point, 14 runs (8 atoms): from 2.0 min (363 k-points, light settings) to 22 min (98 k-points, spin-polarised, light settings) on 4 vCPUs, summing to 1.9 h.", "VASP, r²SCAN single point, 7 runs (spin-polarised): from 5.3 min (8 atoms, 784 k-points) to 17 min (16 atoms, 216 k-points, light settings) on 16 vCPUs, summing to 75 min.", "The learned potential PET-OMat, finite-difference Hessian to precondition DFT's relaxation, 7 runs: from 8 s to 13 s (both of those: 8 atoms) on 4 vCPUs (Intel Xeon), summing to 62 s.", "VASP, r²SCAN relaxation, 7 runs (spin-polarised): from 9.6 min (8 atoms, 300 k-points, 4 steps) to 4.4 h (16 atoms, 108 k-points, 17 steps) on 16 vCPUs, summing to 8.2 h.", "VASP, r²SCAN single point with band energies (8 atoms, 676 k-points, bands at 124 k-points, spin-polarised): 8.2 min on 16 vCPUs (AMD EPYC).", "Together these used 161 vCPU-hours."]}}